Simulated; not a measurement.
{"formula": "MnH2I4", "space_group": "P-1", "property": "magnetic ground state among collinear orders", "method": {"name": "r²SCAN+U+rVV10 (U = 1.7 eV on Mn)", "program": "dft", "known_error": "On oxides and halides with a U in our tests, it told rightly whether a magnet has a net moment or is an antiferromagnet in 158 of 184, missed measured ordered moments by 0.3 μB on average, and gave an order to 10 of 11 that really have none. Its competing phases and elements may have used any of our builds. Put on one zero, their energies agreed within 0.13 meV per atom in nine of ten, but about one magnetic run in fifty ended in another state."}, "notes": ["The moments are spins alone, and a site's is that within a sphere whose radius is about 0.4 of its atom's shortest bond.", "The values with spin–orbit coupling rest on a further run, with no atom moved and the spins started along c. All the others leave it out.", "In our tests on five chlorides and bromides, the gap in r²SCAN with a U was up to 1.5 eV too narrow."], "caution": "Some of these results are doubtful; see the notes after them.", "structure": {"cell": {"a": 4.164, "b": 6.738, "c": 7.48, "alpha": 91.62, "beta": 90.35, "gamma": 92.82}, "sites": [["Mn", "1a", 0, 0, 0], ["H", "2i", 0.2109, 0.4446, 0.7497], ["I", "2i", 0.0166, 0.7478, 0.3295], ["I", "2i", 0.4827, 0.7651, 0.8347]], "relaxed_in": "r²SCAN+U+rVV10 (U = 1.7 eV on Mn)", "starting_structure": "a calculated one from the Alexandria database"}, "values": {"magnetic_order": "antiferromagnetic", "kind_of_order_is_decided_in_this_method": true, "net_moment_μB_per_formula_unit": 0.0, "site_moments_μB": {"Mn": [4.61, -4.61]}, "with_spin_orbit": {"sizes_of_spin_moments_μB": {"Mn": 4.61}}, "without_it_on_the_same_k_points": {"sizes_of_spin_moments_μB": {"Mn": 4.61}}, "list_of_orders": [{"order": "the ground state's order (spins opposed in none of the Mn–Mn pairs at 4.16 Å, all at 6.74 Å and none at 7.48 Å)", "energy_meV_per_magnetic_atom": -1.6}, {"order": "spins opposed in none of the Mn–Mn pairs at 4.16 Å, all at 6.74 Å and all at 7.48 Å", "energy_meV_per_magnetic_atom": -1.1}, {"order": "spins opposed in none of the Mn–Mn pairs at 4.16 Å, none at 6.74 Å and all at 7.48 Å", "energy_meV_per_magnetic_atom": -0.8}, {"order": "parallel spins", "energy_meV_per_magnetic_atom": 0}, {"order": "spins opposed in all of the Mn–Mn pairs at 4.16 Å, all at 6.74 Å and none at 7.48 Å", "energy_meV_per_magnetic_atom": 3.2}]}, "ground_state": {"method": "r²SCAN+U+rVV10", "program": "dft", "energy_above_hull_meV_per_atom": 38}, "notes_on_the_results": {"notes": ["By their coarse meshes of k-points, the list's energies can be several meV off.", "Spins are parallel out to 4.16 Å, and opposed in all of the Mn–Mn pairs at 6.74 Å and in none at 7.48 Å. The spins form alternating (010) layers, 6.7 Å apart.", "This is the lowest state found from 12 collinear starts. The list's distances and energies, per Mn, are from rougher runs with fewer k-points, on the structure relaxed from parallel spins. With the full k-points, and relaxed only where that promised a gain, this state lies 0.9 meV per Mn below parallel spins. Relaxing this order promised next to no gain, so its structure is the one to which the parallel start relaxed. The list leaves out further states, from +3.7 up."]}}